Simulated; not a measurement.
{"formula": "Ag5Au2Zn12", "space_group": "C2/m", "property": "Bader charges", "method": {"name": "r²SCAN, with Bader's analysis of the density", "program": "our DFT code", "known_error": "In our tests on over 100 crystals, our DFT code's and VASP's mean charges of an element differed by 0.01 e in the median, and by about 0.3 e at most, in perchlorates, where our DFT code's match a calculation with all the electrons."}, "notes": ["Sites are numbered by element in the order of the structure's list, and are given only where an element's atoms differ by 0.05 e or more.", "A Bader charge is not an oxidation state: in a salt it's usually smaller, and in an alloy it also counts how the atoms share the space.", "Our own script averages the atoms' charges, and gives any maximum of the density on a bond between two like atoms of a non-metal or metalloid to those atoms.", "Electrons between the atoms, as in an electride, count as an atom's unless the density has a maximum there.", "The values leave out spin–orbit coupling."], "values": {"mean_charges_e": {"Ag": -0.26, "Au": -0.86, "Zn": 0.25}, "charges_of_unlike_sites_e": {"Ag1": -0.19, "Ag2": -0.29, "Ag3": -0.27, "Zn1": 0.36, "Zn2": 0.21, "Zn3": 0.2, "Zn4": 0.27}, "mean_basin_volumes_Å3": {"Ag": 18.3, "Au": 21.3, "Zn": 13.7}}, "structure": {"cell": {"a": 12.25, "b": 8.222, "c": 5.925, "beta": 91.66}, "sites": [["Ag", "2a", 0, 0, 0], ["Ag", "4i", 0.2372, 0, 0.0335], ["Ag", "4i", 0.3213, 0, 0.5662], ["Au", "4h", 0, 0.2664, 0.5], ["Zn", "4i", 0.1104, 0, 0.4091], ["Zn", "4i", 0.4511, 0, 0.1953], ["Zn", "8j", 0.1051, 0.2729, 0.1148], ["Zn", "8j", 0.1884, 0.2311, 0.7114]], "relaxed_in": "r²SCAN", "starting_structure": "a calculated one from the Alexandria database"}, "ground_state": {"method": "r²SCAN", "program": "our DFT code", "energy_above_hull_meV_per_atom": 50, "magnetic_order": "none"}, "run_times": {"this_property": ["Our DFT code, r²SCAN single point with Bader charges (19 atoms, 288 k-points): 60 s on 16 vCPUs (Intel Xeon)."]}}